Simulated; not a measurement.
{"formula": "FePt4Au", "space_group": "P4/mmm", "property": "magnetic ground state among collinear orders", "method": {"name": "r²SCAN", "program": "dft", "known_error": "On metals of V to Ni other than oxides and halides in our tests, it told rightly whether a magnet has a net moment or is an antiferromagnet in 82 of 96, made strong magnets' net moments 14% too large on average, and gave moments to 13 of 22 that have no magnetic order. Its competing phases and elements may have used any of our builds. Put on one zero, their energies agreed within 0.13 meV per atom in nine of ten, but about one magnetic run in fifty ended in another state."}, "notes": ["The moments are spins alone, and a site's is that within a sphere whose radius is about 0.4 of its atom's shortest bond.", "A label such as Pt1 counts that element's sites, in the structure's order.", "The values with spin–orbit coupling rest on a further run, with no atom moved and the spins started along c. All the others leave it out.", "Moments that are too large can reverse the polarisation's sign, as they do in iron.", "r²SCAN puts the magnetic metals Cr, Fe and Co too low in energy beside many of their compounds, so one that has been made can seem unstable, most of all where that element is among its competing phases.", "In our tests r²SCAN made most magnetic metals' net moments too large, a few by over half. A weak moment can be several times too large, and even a large one may not be real."], "caution": "Some of these results are doubtful; see the notes after them.", "structure": {"cell": {"a": 2.764, "c": 11.933}, "sites": [["Fe", "1a", 0, 0, 0], ["Pt", "2g", 0, 0, 0.3221], ["Pt", "2h", 0.5, 0.5, 0.1504], ["Au", "1d", 0.5, 0.5, 0.5]], "relaxed_in": "r²SCAN", "starting_structure": "a calculated one from the Alexandria database"}, "values": {"magnetic_order": "ferromagnetic", "kind_of_order_is_decided_in_this_method": false, "net_moment_μB_per_formula_unit": 4.23, "magnetisation_T": 0.54, "site_moments_μB": {"Fe": 3.37, "Pt1": 0.11, "Pt2": 0.36}, "spin_polarisation_at_fermi_level_percent": -27, "with_spin_orbit": {"sizes_of_spin_moments_μB": {"Fe": 3.34, "Pt": {"from": 0.06, "to": 0.31}}, "net_spin_moment_μB_per_formula_unit": 3.98}, "without_it_on_the_same_k_points": {"sizes_of_spin_moments_μB": {"Fe": 3.36, "Pt": {"from": 0.08, "to": 0.32}}, "net_spin_moment_μB_per_formula_unit": 4.09}, "list_of_orders": [{"order": "parallel spins", "energy_meV_per_magnetic_atom": 0}, {"order": "spins opposed in none of the Fe–Fe pairs at 2.76 Å and all at 11.96 Å", "energy_meV_per_magnetic_atom": 0.1}, {"order": "spins opposed in 1/4 of the Fe–Fe pairs at 2.76 Å and none at 11.96 Å", "energy_meV_per_magnetic_atom": 64}, {"order": "spins opposed in 1/4 of the Fe–Fe pairs at 2.76 Å and all at 11.96 Å", "energy_meV_per_magnetic_atom": 67}, {"order": "spins opposed in all of the Fe–Fe pairs at 2.76 Å and all at 11.96 Å", "energy_meV_per_magnetic_atom": 68}]}, "ground_state": {"method": "r²SCAN", "program": "dft", "energy_above_hull_meV_per_atom": 85}, "notes_on_the_results": {"notes": ["By their coarse meshes of k-points, the list's energies can be several meV off.", "The polarisation is averaged over about 0.1 eV, and is negative since it favours the minority spin.", "The magnetic order is undecided, since the lowest states are too close to rank with confidence. One of them has opposed spins and no net moment, and the values are for another.", "No state is clearly lower than this one, of those found from 11 collinear starts. The list's distances and energies, per Fe, are from rougher runs with fewer k-points, on the structure relaxed from parallel spins. With the two compared states relaxed and with the full k-points, the best other state lies 0.2 meV per Fe lower. That is so slight that parallel spins are shown by convention. The list leaves out further states, from +75 up."]}}